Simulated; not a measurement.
{"formula": "Sr6Os2ON6", "space_group": "R-3", "property": "phonon spectrum", "method": {"name": "harmonic phonons by finite displacements in r²SCAN", "program": "Our DFT code for the forces and phonopy 4.13 for the interpolation, with our own scripts for the force constants and sums", "known_error": "In our tests of r²SCAN, 11 of 136 crystals with a measured structure had an imaginary mode, and in 7 crystals whose lowest mode was at 20i to 73i cm⁻¹, VASP's lay within 9 cm⁻¹ of it."}, "notes": ["The electrons are smeared by 0.15 eV, which weakens any anomaly that comes from the Fermi surface.", "The zone's boundary is listed only where a wave doubles the cell.", "r²SCAN can invent an imaginary mode in a magnetic metal: in our test it gave a stable ferromagnet (hcp Co) a large one, in two programs.", "The k-points can move a metal's low modes far: in our tests a denser mesh raised one by half in one metal, and made a large imaginary one real in another.", "The spectrum is that of this magnetic state, and weak moments that the real metal lacks could hide an instability.", "A negative frequency is an imaginary one.", "Wavevectors q are in the reciprocal axes of the conventional cell.", "The values leave out spin–orbit coupling.", "The remaining notes are on the crystal's structure and ground state.", "The magnetic orders were compared without spin–orbit coupling, which is strong on Os, and can change which is lowest.", "r²SCAN can give a metal moments that are too large, or that the real one lacks, and can choose the wrong order."], "caution": "Some of these results are doubtful; see the notes after them.", "values": {"has_imaginary_modes": null, "highest_frequency_cm-1": 842, "optical_frequencies_at_gamma_cm-1": [64, 64, 71, 71, 76, 76, 85, 90, 97, 97, 107, 107, 116, 126, 130, 150, 150, 157, 172, 172, 187, 190, 190, 202, 224, 224, 225, 230, 230, 284, 284, 288, 299, 305, 333, 333, 629, 629, 653, 653, 719, 842], "frequencies_at_zone_boundary_cm-1": {"q = (1/2, 0, 1/2)": [-4, 43, 58, 71, 82, 83, 84, 89, 95, 105, 106, 108, 110, 110, 116, 118, 128, 144, 146, 153, 155, 163, 169, 184, 186, 190, 210, 222, 222, 229, 232, 245, 260, 280, 296, 301, 314, 330, 348, 622, 633, 649, 664, 777, 789], "q = (0, 0, 3/2)": [43, 43, 44, 44, 76, 77, 77, 87, 87, 90, 103, 107, 123, 123, 123, 129, 129, 132, 143, 166, 166, 167, 167, 177, 200, 200, 206, 215, 215, 225, 225, 226, 256, 256, 294, 299, 309, 337, 337, 640, 640, 653, 653, 773, 783], "q = (0, 1/2, 1)": [43, 58, 65, 74, 79, 82, 84, 84, 92, 100, 108, 109, 110, 117, 123, 131, 139, 141, 152, 153, 159, 162, 166, 172, 187, 204, 220, 223, 226, 232, 235, 238, 250, 260, 298, 305, 308, 335, 341, 631, 637, 669, 672, 746, 789]}, "dispersion_cm-1": {"(ζ, 0, 0)": {"ζ = 0": [0, 0, 0, 64, 64, 71, 71, 76, 76, 85, 90, 97, 97, 107, 107, 116, 126, 130, 150, 150, 157, 172, 172, 187, 190, 190, 202, 224, 224, 225, 230, 230, 284, 284, 288, 299, 305, 333, 333, 629, 629, 653, 653, 719, 842], "ζ = 3/4*": [30, 43, 60, 68, 73, 77, 78, 86, 90, 96, 98, 109, 113, 117, 119, 124, 136, 142, 147, 155, 163, 167, 168, 181, 188, 193, 211, 217, 221, 228, 231, 242, 252, 266, 296, 302, 309, 333, 342, 632, 641, 642, 669, 755, 799], "ζ = 3/2": [43, 58, 65, 74, 79, 82, 84, 84, 92, 100, 108, 109, 110, 117, 123, 131, 139, 141, 152, 153, 159, 162, 166, 172, 187, 204, 220, 223, 226, 232, 235, 238, 250, 260, 298, 305, 308, 335, 341, 631, 637, 669, 672, 746, 789]}, "(ζ, ζ, 0)": {"ζ = 0": [0, 0, 0, 64, 64, 71, 71, 76, 76, 85, 90, 97, 97, 107, 107, 116, 126, 130, 150, 150, 157, 172, 172, 187, 190, 190, 202, 224, 224, 225, 230, 230, 284, 284, 288, 299, 305, 333, 333, 629, 629, 653, 653, 719, 842], "ζ = 1/3*": [35, 56, 69, 76, 77, 86, 89, 90, 92, 101, 102, 105, 110, 113, 118, 127, 130, 146, 149, 157, 159, 162, 164, 181, 187, 200, 208, 220, 225, 231, 234, 242, 266, 269, 298, 299, 313, 336, 340, 624, 635, 656, 675, 773, 777], "ζ = 1/2": [43, 58, 65, 74, 79, 82, 84, 84, 92, 100, 108, 109, 110, 117, 123, 131, 139, 141, 152, 153, 159, 162, 166, 172, 187, 204, 220, 223, 226, 232, 235, 238, 250, 260, 298, 305, 308, 335, 341, 631, 637, 669, 672, 746, 789]}, "(0, 0, ζ)": {"ζ = 0": [0, 0, 0, 64, 64, 71, 71, 76, 76, 85, 90, 97, 97, 107, 107, 116, 126, 130, 150, 150, 157, 172, 172, 187, 190, 190, 202, 224, 224, 225, 230, 230, 284, 284, 288, 299, 305, 333, 333, 629, 629, 653, 653, 719, 842], "ζ = 3/4*": [24, 24, 59, 60, 60, 70, 70, 83, 88, 88, 91, 107, 107, 116, 124, 124, 124, 132, 151, 154, 154, 171, 171, 180, 188, 188, 205, 217, 217, 227, 233, 233, 272, 272, 292, 298, 307, 336, 336, 632, 632, 655, 655, 735, 823], "ζ = 3/2": [43, 43, 44, 44, 76, 77, 77, 87, 87, 90, 103, 107, 123, 123, 123, 129, 129, 132, 143, 166, 166, 167, 167, 177, 200, 200, 206, 215, 215, 225, 225, 226, 256, 256, 294, 299, 309, 337, 337, 640, 640, 653, 653, 773, 783]}}, "density_of_states": {"bin_width_cm-1": 50, "percent_of_modes": [4, 19, 19, 15, 14, 7, 9, 0, 0, 0, 0, 0, 5, 4, 1, 3, 1], "percent_imaginary": 0.2}, "mean_frequency_cm-1": null, "zero_point_energy_meV_per_atom": null, "vibrational_entropy_J_per_K_mol_atoms": null, "isochoric_heat_capacity_J_per_K_mol_atoms": null}, "structure": {"cell": {"a": 7.672, "c": 16.29}, "sites": [["Sr", "18f", 0.0185, 0.4314, 0.7475], ["Os", "6c", 0, 0, 0.2493], ["O", "3a", 0, 0, 0], ["N", "18f", 0.0118, 0.2438, 0.2482]], "relaxed_in": "r²SCAN", "starting_structure": "a calculated one, made by putting other elements into a structure from the Materials Project or the Crystallography Open Database and relaxing it with the learned potential PET-OMat"}, "ground_state": {"method": "r²SCAN", "program": "our DFT code", "energy_above_hull_meV_per_atom": 0, "magnetic_order": "antiferromagnetic", "kind_of_order_is_decided_in_this_method": false}, "notes_on_the_results": {"notes": ["The force constants are from frozen waves at 4 distinct wavevectors, on a superlattice that is at least 14 Å across. The softest waves were calculated again with more k-points. One more wave was calculated, where the interpolation was imaginary.", "It isn't settled whether any mode is imaginary. The lowest calculated mode is 23i cm⁻¹ at q = (2/5, −1/5, 3/5). That mode's stiffness is within the calculation's noise of zero. It has 58% of its kinetic energy on Sr and 32% on Os.", "The sums over the modes don't count as values, since they need every mode to be real, which is in doubt. With every imaginary mode, which is 0.2% of all, taken as a real one of the same size, the sums over the zone give a mean frequency of 236 cm⁻¹, a zero-point energy of 43.9 meV per atom, and at 298 K an entropy of 30.8 and a heat capacity of 21.7 J/(K·mol of atoms). The lowest gap in the spectrum runs from 314 to 330 cm⁻¹.", "The forces are those of its calculated antiferromagnetic order at 0 K.", "The dispersion's lines are in the reciprocal axes of the conventional cell, and run from Γ up to the wave that doubles the primitive cell. A point with * is interpolated, which is least sure for the lowest branches, and can make a real mode imaginary. Here the interpolation may well make the lowest modes too soft.", "The remaining notes are on the crystal's structure and ground state.", "The magnetic order is undecided, since the lowest states are too close to rank with confidence.", "The ground state's Fermi level lies about 0.2 eV below a gap of about 0.4 eV, with 2 holes between them for every 30 atoms.", "Spin–orbit coupling takes the ground state's density of states at the Fermi level from 0.30 to 0.17 per eV per atom."]}, "run_times": {"this_property": ["Our DFT code, r²SCAN single point, 121 runs (spin-polarised): from 33 s (30 atoms, 108 k-points) to 16 min (60 atoms, 128 k-points) on 16 vCPUs (Intel Xeon), summing to 9.8 h.", "Our DFT code, r²SCAN single point (150 atoms, 18 k-points, spin-polarised): 4.6 min on 32 vCPUs (Intel Xeon).", "phonopy, phonon spectrum and thermal properties from given force constants (15 atoms): 2 s on 4 vCPUs (AMD EPYC).", "phonopy, phonon density of states from given force constants (15 atoms): 1 s on 4 vCPUs (AMD EPYC).", "phonopy, phonon dispersion from given force constants (15 atoms): 1 s on 4 vCPUs (AMD EPYC).", "Together these used 159 vCPU-hours."]}}